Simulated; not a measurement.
{"formula": "Ba2CuO2Br", "space_group": "R-3m", "property": "Seebeck coefficient against doping and temperature", "of": {"carriers": "holes"}, "method": {"name": "Boltzmann equation at a constant relaxation time, on r²SCAN's bands with spin–orbit coupling and without rVV10", "program": "The DFT code and BoltzTraP2 26.3.1", "known_error": "In our only tests with gaps over 1 eV in r²SCAN, on three oxides and TiCoSb, whose gaps reach 2.2 eV, it fell short of all 14 measured coefficients, typically by a third. Our checks add no k-points between the lines that a note describes, so a value can occasionally be off by several times what they show, above all where many bands cross near an edge, as in a supercell."}, "notes": ["Each mass is that of one parabolic band with as many holes and the same conductivity or Seebeck coefficient.", "While one sign of carrier conducts, the coefficient depends on how the relaxation time changes with energy, and not on its length. The second set of values has scattering in proportion to the density of states, which in doped crystals missed measurements by more, nearly always falling short, and sometimes had the wrong sign.", "Doping only moves the Fermi level in the static crystal's bands, which is crude at 10²¹ per cm³. Phonon drag and polarons are left out, and whether the crystal can be so doped or so heated isn't calculated.", "The remaining notes are on the crystal's structure and ground state.", "r²SCAN+rVV10 puts Cu's and Ag's filled d levels too high, so such a compound's gap is typically 0.8 to 1.5 eV too narrow, and can close."], "caution": "Some of these results are doubtful; see the notes after them.", "values": {"net_doping_per_cm3": [1e+18, 1e+19, 1e+20, 1e+21], "seebeck_coefficient_microvolt_per_K": {"300 K": [829, 631, 432, 232], "600 K": [863, 664, 466, 266], "900 K": [874, 675, 476, 276]}, "seebeck_coefficient_with_scattering_by_density_of_states_microvolt_per_K": {"300 K": [853, 654, 456, 255], "600 K": [870, 671, 472, 271], "900 K": [877, 679, 480, 279]}, "seebeck_coefficient_by_axis_microvolt_per_K": {"a": {"300 K": [831, 633, 434, 234], "600 K": [863, 665, 466, 266], "900 K": [873, 675, 476, 275]}, "c": {"300 K": [776, 578, 379, 175], "600 K": [843, 644, 446, 250], "900 K": [887, 689, 490, 294]}}, "conductivity_over_relaxation_time_1e18_per_ohm_m_s": {"300 K": [0.0022, 0.022, 0.22, 2.1], "600 K": [0.0018, 0.018, 0.18, 1.8], "900 K": [0.0016, 0.016, 0.16, 1.5]}, "conductivity_over_relaxation_time_by_axis_1e18_per_ohm_m_s": {"a": {"300 K": [0.0032, 0.032, 0.32, 3.1], "600 K": [0.0027, 0.027, 0.27, 2.7], "900 K": [0.0023, 0.023, 0.23, 2.2]}, "c": {"300 K": [0.00022, 0.0022, 0.022, 0.19], "600 K": [0.00013, 0.0013, 0.013, 0.12], "900 K": [0.00011, 0.0011, 0.011, 0.11]}}, "fermi_level_below_the_valence_band_top_eV": {"300 K": [-0.2, -0.14, -0.08, -0.02], "600 K": [-0.44, -0.32, -0.2, -0.08], "900 K": [-0.68, -0.51, -0.33, -0.14]}, "conductivity_mass_in_electron_masses": {"300 K": [13, 13, 13, 13], "600 K": [15, 15, 15, 16], "900 K": [18, 18, 18, 18]}, "seebeck_mass_in_electron_masses": {"300 K": [13, 13, 13, 13], "600 K": [8.7, 8.7, 8.7, 8.3], "900 K": [6.3, 6.3, 6.3, 6.0]}, "highest_power_factor_over_relaxation_time_1e10_W_per_m_K2_s": {"300 K": 11, "600 K": 13, "900 K": 12}, "doping_at_that_power_factor_per_cm3": {"300 K": 1e+21, "600 K": 1e+21, "900 K": 1e+21}, "seebeck_coefficient_at_that_power_factor_microvolt_per_K": {"300 K": 232, "600 K": 266, "900 K": 276}, "gap_of_these_bands_eV": 2.53}, "structure": {"cell": {"a": 4.287, "c": 29.032}, "sites": [["Ba", "6c", 0, 0, 0.2484], ["Cu", "3a", 0, 0, 0], ["O", "6c", 0, 0, 0.0615], ["Br", "3b", 0, 0, 0.5]], "relaxed_in": "r²SCAN+rVV10", "starting_structure": "a measured one from the Crystallography Open Database"}, "ground_state": {"method": "r²SCAN+rVV10", "program": "dft", "energy_above_hull_meV_per_atom": 0, "magnetic_order": "none"}, "notes_on_the_results": {"notes": ["The holes are so heavy that they may hop rather than move in bands, which the calculation assumes.", "The bands have a gap of 2.53 eV, against a gap of 2.54 eV without spin–orbit coupling.", "Within 0.3 eV of their top, the valence bands have maxima at the zone-boundary point k = (0.5, 0, 0.5) (3 valleys) and at a point near k = (0.33, 0.33, 0) (2 valleys, 0.07 eV lower). Here k is in the reciprocal axes of the conventional cell. Valleys with a barrier of under 15 meV between them count as one. Where two bands cross, the interpolation can make the crossing look like a valley.", "The sums count the calculated bands' states within 1.2 eV of the band edges, with BoltzTraP2's limit on the Fermi function's argument (fd._FD_XMAX) set to 60. For the second set, our script finds the mean squared velocity at each energy in bins of 0.005 meV, on up to eight randomly shifted k-meshes.", "BoltzTraP2 interpolated the bands from 586 k-points that symmetry leaves distinct, and misses further points near the edges by about 1 meV. The crystal's lattice planes lie up to 9.7 Å apart, so each k-point near a band edge was put on a line of 16 across the zone, at right angles to those planes. As a check, the sums were repeated with lines of half as many, and with a Fourier series that is smoother from one line to the next, each time with other random shifts. That changes the given tables of Seebeck coefficients and conductivities by 1% or less, with a coefficient's size taken as at least 86 μV/K and at most 500.", "The values without an axis are for grains of all orientations side by side. It can conduct under 5% as well along c as it does at best, so the coefficient there is of little use.", "The highest power factor is sought among the dopings of 10¹⁷ to 10²¹ per cm³ that give the coefficient the carriers' own sign, and leave the Fermi level within 0.5 eV of the gap. At 300, 600 and 900 K it is still rising at one of those limits."]}, "run_times": {"this_property": ["r²SCAN single point, 2 runs (6 atoms): 7 s (64 k-points) and 11 s (338 k-points) on 4 vCPUs (AMD EPYC).", "r²SCAN single point with band energies, 2 runs (6 atoms, 64 k-points): 8 s (bands at 26 k-points) and 12 s (bands at 60 k-points) on 4 vCPUs (AMD EPYC).", "r²SCAN+SOC single point with band energies, 2 runs (6 atoms, 64 k-points): 6 s (bands at 42 k-points) and 21 s (bands at 88 k-points) on 16 vCPUs (Intel Xeon).", "r²SCAN+SOC single point with band energies, 2 runs (6 atoms, 64 k-points, bands at 245 k-points): 80 s each on 4 vCPUs (Intel Xeon).", "BoltzTraP2, band interpolation and Boltzmann transport, 3 runs (6 atoms, 5 bands): from 17 s to 26 s (both of those: 586 irreducible k-points) on 4 vCPUs (AMD EPYC), summing to 61 s.", "BoltzTraP2, band interpolation and search for valleys (6 atoms, 5 bands, 102 irreducible k-points): 3 s on 4 vCPUs (AMD EPYC).", "Together these used 25 vCPU-minutes."]}}